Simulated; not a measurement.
{"film": "amorphous Ta₂O₅", "gas": "HCl", "bond": "Ta–O", "reaction": "Ta–O + HCl → Ta–Cl + H–O", "method": "Plane-wave PAW DFT in VASP 6.6.1, at Γ, in fixed periodic cells with one molecule and no spin. The learned potential PET-MAD, with D3(BJ), proposed paths from each bond's roomiest sides, chose the bonds that DFT repeats, and chose the optimiser's steps. r²SCAN+rVV10 converged every minimum and saddle on its own forces at 400 eV, and relaxed down both sides of each saddle. Vibrations, and the energies that an outcome or a doubt quotes, are also at those settings. The other energies are single points at those structures, at 600 eV and with harder PAW datasets for most non-metals, in r²SCAN+rVV10, r²SCAN, rev-vdW-DF2 and PBE0-D3(BJ), of which the last three may prefer other structures. The top and the products were also tried as a triplet and with opposed spins, in r²SCAN+rVV10.", "cells": "The film is modelled by 6 periodic cells, with no surface, which were chosen from 8 for a low energy and a wide gap. First the learned potential PET-MAD-S 1.6 quenched them from the melt at a median of about 70 K/ps, with springs to keep hot anions from pairing. r²SCAN, in an earlier build of our DFT code, then aged each by keeping whichever of over 100 local disturbances lowered it, and r²SCAN+rVV10 relaxed it to zero stress. This record uses 3 of them, with their atoms relaxed again in VASP.", "atoms_in_a_cell": {"O": 75, "Ta": 30}, "check_against_measurements": "These reactions missed our check against the literature, which is thin, and covers only H₂O and H₂ at Si–O, Ge–O, Si–Si and Si–N. With zero-point energies, r²SCAN+rVV10's lowest energies of reaction were 0.5 to 1.6 eV under four measured enthalpies, in silica, a sodium silicate and amorphous silicon, with one sign right. That mean error of 1.1 eV, or 530% of their size, misses both our first mark of 35% and the looser 0.3 eV that replaced it. Looking afterwards, we found each measured value between our lowest and typical ones, so these quickly made cells' most strained bonds are probably weaker than those that such measurements see. Only two of three measured orders were right, as H₂ came out harder to free from silicon than from its nitride. Two barriers met their mark of 25% on average, which says little: H₂'s release from silicon was 36% too high, and SiO₂'s typical barrier for H₂O matched a value that a model only extrapolates from the growth of cracks.", "known_errors": "In 14 such reactions of small molecules, all four functionals put the top too low against CCSD(T), by 0.16 to 0.23 eV on average (12 to 18%). So their agreement doesn't bound the error, and a rate may be 10³ to 10⁴ times too high at 25 °C, though tunnelling would raise the true one. Their energies of reaction were 0.03 to 0.05 eV off (4 to 8%). At 26 bonds in films, none of them a sulphide or selenide, our second DFT code agreed in r²SCAN+rVV10 to about 0.01 eV (1 to 2%). So did a 2×2×2 mesh, but for In₂O₃ and silicon's Si–Si, where it was 0.05 to 0.08 eV higher (3 to 13%). The search can miss the molecule's lowest pose near a bond, which leaves a barrier too low. The rest is by the learned potential. In a cell twice as wide, tops moved by 0.05 eV on average (3%) and products by 0.08 eV (13%), mostly down. The choice of random bonds leaves a typical value unsure by about 0.2 eV (11% of a top, and 27% of an energy of reaction), and a lowest value depends on these cells' few most strained bonds. The search is less sure in a film with a metal. In three of six such cases, twice the effort found a top or products 0.3 to 0.4 eV lower (about half the lowest values' mean size). It moved medians by up to 0.4 eV (45% of their mean size) for H₂O, and by up to 1.9 eV (160%) for HBr in Al₂O₃, so a large molecule's typical values in a dense film mean little.", "definitions": "The molecule H–Y splits across one of the film's bonds M–X, to give M–Y and X–H. Here M is Ta, X is O, and Y is the molecule's Cl. At a metal, Y usually ends among several cations, of which M is only one and needn't be the nearest, so a film's different bonds can give much the same products. Energies over the free gas include the strain of making room in a cell of fixed volume, which a surface would spare, and which can outweigh the bonds' own energies in a dense film or for a large molecule. The molecule reacts alone, inside the film. A second molecule, a surface, a charge or a radical can lower the barrier greatly. Other reactions, as where H goes to an atom that isn't bonded to M, weren't searched, and may be easier or end lower. These products too may lie lower once they have moved further apart. The top is the path's highest saddle, and the barrier counts from the lowest minimum found before it, which is usually the intact molecule near the bond or bound to M. Its way through the film to that minimum isn't included, and may be the slower step. The potential also proposed other forms of the molecule and of the products near the path's two ends, and the ways between those and the path weren't followed. The energy of reaction is that of the products' lowest form found. Where the film relaxed lower once the gas was taken away, energies count from that. Rates are for one bond, by harmonic transition-state theory, with no tunnelling or back reaction. Only the molecule, M, X and X's own H vibrate, none more softly than 60 cm⁻¹. A prefactor goes with the barrier as given, and so holds the zero-point term. The rate at 1 bar is the rate once there times the chance that a molecule is there, in equilibrium with an ideal gas, and free energies have each gas at 1 bar. The film needn't last at these temperatures.", "search": "The cells have 522 such bonds. The potential searched 24 at random, and 24 more whose tops or products were their cell's lowest in a quicker look at the rest. At the random ones it found the molecule splitting at another bond first at 9, the molecule falling apart once it was put there at 7, products that didn't last at 5, a saddle at 2 and no path at 1. Those counts aren't DFT's.", "summary_eV": {"the lowest top over the free gas": {"r²SCAN+rVV10": 0.29, "r²SCAN": 0.66, "rev-vdW-DF2": 0.46, "PBE0-D3(BJ)": 0.4, "note": "Of the 6 bonds studied, the molecule splits at another bond first at 3 and falls apart with no barrier once it's put there at 1. The lowest start with no barrier lies about 2.5 eV over the free gas, in r²SCAN+rVV10. By the potential, the molecule splits at another bond first at 9 of 24 random bonds, so it may have easier ways to react. M and X stay bonded. The path's own end is only 0.03 eV under its top, so the way on to the products' lowest form may pass higher."}, "the barrier at the bond with the lowest top": {"r²SCAN+rVV10": 0.24, "r²SCAN": 0.24, "rev-vdW-DF2": 0.27, "PBE0-D3(BJ)": 0.26, "note": "Of the 6 bonds studied, the molecule splits at another bond first at 3 and falls apart with no barrier once it's put there at 1. By the potential, the molecule splits at another bond first at 9 of 24 random bonds, so it may have easier ways to react. M and X stay bonded. The path's own end is only 0.03 eV under its top, so the way on to the products' lowest form may pass higher."}, "the lowest energy of reaction": {"r²SCAN+rVV10": -1.11, "r²SCAN": -0.72, "rev-vdW-DF2": -0.81, "PBE0-D3(BJ)": -1.07, "note": "M and X stay bonded."}, "a typical top over the free gas": {"note": "Of the 3 typical bonds studied, the molecule splits at another bond first at 2 and falls apart with no barrier once it's put there at 1."}, "a typical barrier": {"note": "None is given at a metal, where it would mostly measure dragging a bound molecule from another cation to a crowded bond."}, "a typical energy of reaction": {"r²SCAN+rVV10": 1.07, "r²SCAN": 1.45, "rev-vdW-DF2": 1.27, "PBE0-D3(BJ)": 1.05, "note": "It's over 3 bonds. The potential found a path of this reaction's own at only 9 of 24 random bonds. M and X stay bonded at 3 of them."}}, "methods_agree_on": {"the sign of the lowest energy of reaction": true, "the sign of a typical energy of reaction": true, "the order of the bonds' tops": true, "the order of their energies of reaction": true}, "bonds": [{"cell": 1, "atoms_M_and_X": [87, 46], "chosen_for": "a low top", "outcome": "The path has one saddle. M and X stay bonded in the products.", "over_the_free_gas_and_the_bare_film_eV": {"before the top": {"r²SCAN+rVV10": 0.01, "r²SCAN": 0.41, "rev-vdW-DF2": 0.14, "PBE0-D3(BJ)": 0.09}, "top": {"r²SCAN+rVV10": 0.29, "r²SCAN": 0.69, "rev-vdW-DF2": 0.42, "PBE0-D3(BJ)": 0.4}, "products": {"r²SCAN+rVV10": 0.08, "r²SCAN": 0.47, "rev-vdW-DF2": 0.23, "PBE0-D3(BJ)": 0.15}}, "barrier_eV": {"r²SCAN+rVV10": 0.28, "r²SCAN": 0.27, "rev-vdW-DF2": 0.28, "PBE0-D3(BJ)": 0.31}, "r²SCAN+rVV10": {"zero-point_energies_to_add_eV": {"before the top": 0.07, "top": 0.02, "products": 0.15}, "top's_imaginary_wavenumber_with_the_rest_of_the_film_held_per_cm": 158, "bare_film": {"M's_neighbours_Å": "O 1.85, O 1.86, O 1.97, O 1.99, O 2.01", "X's_neighbours_Å": "Ta 2.01, Ta 2.04, Ta 2.11", "angles_at_X_from_M_degrees": [100, 141], "distances_Å": {"M–X": 2.01}, "Bader_charges": {"M": 2.91, "X": -1.26}, "gap_at_Γ_eV": {"r²SCAN+rVV10": 3.7, "PBE0-D3(BJ)": 5.52}}, "before the top": {"distances_Å": {"M–X": 2.01, "M–Y": 3.04, "Y–H": 1.3, "X–H": 2.38}, "Bader_charges": {"M": 2.92, "X": -1.26, "Y": -0.32, "H": 0.35}, "Y's_neighbours_Å": "H 1.30, Ta 3.04", "gap_at_Γ_eV": {"r²SCAN+rVV10": 3.64, "PBE0-D3(BJ)": 5.41}}, "top": {"distances_Å": {"M–X": 2.13, "M–Y": 2.81, "Y–H": 1.44, "X–H": 1.29}, "Bader_charges": {"M": 2.91, "X": -1.28, "Y": -0.52, "H": 0.49}, "gap_at_Γ_eV": {"r²SCAN+rVV10": 3.6, "PBE0-D3(BJ)": 5.35}}, "products": {"distances_Å": {"M–X": 2.24, "M–Y": 2.47, "Y–H": 1.9, "X–H": 1.0}, "Bader_charges": {"M": 2.9, "X": -1.34, "Y": -0.6, "H": 0.65}, "Y's_neighbours_Å": "Ta 2.47", "gap_at_Γ_eV": {"r²SCAN+rVV10": 3.44, "PBE0-D3(BJ)": 5.14}}, "atoms_about_M_at_the_top_Å": "Ta(M) 0.00 0.00 0.00; O 0.51 1.39 -1.13; O -0.86 -1.14 -1.21; O -1.37 0.93 1.03; O 0.22 -1.18 1.55; O(X) 1.74 -1.18 -0.37; H(H) 2.42 -0.25 0.22; Cl(Y) 2.44 0.92 1.05; Ta 1.47 -2.59 1.26; O -0.17 -3.44 0.08; O 1.17 -2.96 -2.16; Ta 2.86 -2.06 -1.84; O 2.33 -0.90 -3.24; O 1.31 3.48 1.95; O 2.57 -2.01 2.64; O 3.05 -3.21 0.17; O 4.33 -0.94 -1.38; O 3.20 2.23 3.51; O 3.93 3.38 0.95", "rates": {"25 °C": {"log10_prefactor_per_s": 13.4, "log10_rate_once_there_per_s": 8.6, "log10_rate_at_1_bar_per_s": 0.0, "its_range_over_the_methods": [-6.7, 0.0], "free_energy_of_reaction_eV": 0.68}, "400 °C": {"log10_prefactor_per_s": 12.8, "log10_rate_once_there_per_s": 10.8, "log10_rate_at_1_bar_per_s": 2.7, "its_range_over_the_methods": [-0.2, 2.7], "free_energy_of_reaction_eV": 1.28}, "900 °C": {"log10_prefactor_per_s": 12.7, "log10_rate_once_there_per_s": 11.5, "log10_rate_at_1_bar_per_s": 3.9, "its_range_over_the_methods": [2.2, 3.9], "free_energy_of_reaction_eV": 2.05}}}}, {"cell": 1, "atoms_M_and_X": [92, 23], "chosen_for": "being typical", "no_result": "r²SCAN+rVV10 gave no result here. The products fell back."}, {"cell": 1, "atoms_M_and_X": [95, 71], "chosen_for": "being typical", "outcome": "By DFT, the molecule splits at another bond first, so only these products are given, as DFT relaxed them from the potential's. M and X stay bonded in the products.", "over_the_free_gas_and_the_bare_film_eV": {"products": {"r²SCAN+rVV10": 0.99, "r²SCAN": 1.38, "rev-vdW-DF2": 1.17, "PBE0-D3(BJ)": 1.01}}, "r²SCAN+rVV10": {"zero-point_energies_to_add_eV": {"products": 0.17}, "bare_film": {"M's_neighbours_Å": "O 1.79, O 1.90, O 1.96, O 1.98, O 2.07, O 2.69", "X's_neighbours_Å": "Ta 1.90, Ta 1.92", "angles_at_X_from_M_degrees": [141], "distances_Å": {"M–X": 1.9}, "Bader_charges": {"M": 2.9, "X": -1.15}, "gap_at_Γ_eV": {"r²SCAN+rVV10": 3.7, "PBE0-D3(BJ)": 5.52}}, "products": {"distances_Å": {"M–X": 2.07, "M–Y": 2.39, "Y–H": 2.49, "X–H": 0.99}, "Bader_charges": {"M": 2.89, "X": -1.3, "Y": -0.59, "H": 0.67}, "Y's_neighbours_Å": "Ta 2.39, Ta 2.66", "other_bonds_changed": {"made": {"O–Ta": 1, "Ta–Cl(Y)": 1}}, "gap_at_Γ_eV": {"r²SCAN+rVV10": 3.37, "PBE0-D3(BJ)": 5.13}}, "atoms_about_M_in_the_products_Å": "Ta(M) 0.00 0.00 0.00; O 0.07 0.68 -1.75; O 1.84 0.60 -0.07; O -0.45 1.83 0.64; O -1.59 -0.46 1.20; O(X) 0.83 -1.83 0.50; Cl(Y) -1.36 -1.56 -1.20; H(H) 0.13 -2.54 0.54; O 0.24 0.34 2.71; O 3.40 -0.96 1.21; Ta 2.52 -2.64 1.39; O -1.05 -2.01 3.24; O -1.06 -3.93 0.53; O 1.72 -2.23 3.00; O -3.60 -1.90 0.63; O -1.80 -0.58 -3.69; O -0.08 -3.67 -2.46; O 3.06 -3.37 -0.40; Ta -1.44 -4.21 -1.32; O -3.20 -3.24 -1.94; O 1.58 -4.44 1.55", "rates": {"25 °C": {"free_energy_of_reaction_eV": 1.62}, "400 °C": {"free_energy_of_reaction_eV": 2.24}, "900 °C": {"free_energy_of_reaction_eV": 3.05}}}}, {"cell": 1, "atoms_M_and_X": [97, 52], "chosen_for": "low products", "outcome": "By the potential, the molecule splits at another bond first, so only these products are given, as DFT relaxed them from the potential's. M and X stay bonded in the products.", "over_the_free_gas_and_the_bare_film_eV": {"products": {"r²SCAN+rVV10": -1.11, "r²SCAN": -0.72, "rev-vdW-DF2": -0.81, "PBE0-D3(BJ)": -1.07}}, "r²SCAN+rVV10": {"zero-point_energies_to_add_eV": {"products": 0.16}, "bare_film": {"M's_neighbours_Å": "O 1.87, O 1.92, O 1.93, O 1.93, O 1.96", "X's_neighbours_Å": "Ta 1.92, Ta 1.96", "angles_at_X_from_M_degrees": [132], "distances_Å": {"M–X": 1.92}, "Bader_charges": {"M": 2.96, "X": -1.17}, "gap_at_Γ_eV": {"r²SCAN+rVV10": 3.7, "PBE0-D3(BJ)": 5.52}}, "products": {"distances_Å": {"M–X": 2.11, "M–Y": 3.05, "Y–H": 2.67, "X–H": 0.99}, "Bader_charges": {"M": 2.93, "X": -1.31, "Y": -0.62, "H": 0.66}, "Y's_neighbours_Å": "Ta 2.49, Ta 2.62, Ta 3.05", "other_bonds_changed": {"made": {"O–Ta": 2, "Ta–Cl(Y)": 2}, "parted": {"O–Ta": 2}}, "gap_at_Γ_eV": {"r²SCAN+rVV10": 3.66, "PBE0-D3(BJ)": 5.47}}, "atoms_about_M_in_the_products_Å": "Ta(M) 0.00 0.00 0.00; O -1.73 -0.14 -0.53; O -0.26 -0.30 1.82; O -0.11 1.92 -0.06; O 0.52 -1.78 -0.66; O(X) 2.09 0.28 -0.01; H(H) 2.59 -0.12 -0.77; Cl(Y) 0.99 0.17 -2.88; O 1.74 1.84 2.13; Ta 2.98 2.08 0.63; O 2.68 2.65 -1.11; O 3.46 -0.76 -2.21; O -1.00 1.52 -4.26; Ta -0.28 -0.06 -5.01; O 4.93 -1.59 0.16; Ta 3.03 -0.94 -4.10; Ta 4.57 -2.23 -1.53; O 1.36 -1.34 -5.14", "rates": {"25 °C": {"free_energy_of_reaction_eV": -0.5}, "400 °C": {"free_energy_of_reaction_eV": 0.11}, "900 °C": {"free_energy_of_reaction_eV": 0.9}}}}, {"cell": 3, "atoms_M_and_X": [86, 9], "chosen_for": "a low top", "outcome": "The path has one saddle. With the rest of the film held, the reacting atoms have no unstable vibration at the top, so their softest stands in for it, and any rate is rougher. The products' lowest form is 0.23 eV under the path's own end. M and X stay bonded in the products.", "over_the_free_gas_and_the_bare_film_eV": {"before the top": {"r²SCAN+rVV10": 0.04, "r²SCAN": 0.42, "rev-vdW-DF2": 0.19, "PBE0-D3(BJ)": 0.14}, "top": {"r²SCAN+rVV10": 0.29, "r²SCAN": 0.66, "rev-vdW-DF2": 0.46, "PBE0-D3(BJ)": 0.4}, "products": {"r²SCAN+rVV10": 0.0, "r²SCAN": 0.39, "rev-vdW-DF2": 0.22, "PBE0-D3(BJ)": 0.08}}, "barrier_eV": {"r²SCAN+rVV10": 0.24, "r²SCAN": 0.24, "rev-vdW-DF2": 0.27, "PBE0-D3(BJ)": 0.26}, "r²SCAN+rVV10": {"zero-point_energies_to_add_eV": {"before the top": 0.07, "top": 0.01, "products": 0.17}, "bare_film": {"M's_neighbours_Å": "O 1.83, O 1.89, O 1.90, O 1.97, O 2.06", "X's_neighbours_Å": "Ta 1.89, Ta 1.91", "angles_at_X_from_M_degrees": [160], "distances_Å": {"M–X": 1.89}, "Bader_charges": {"M": 2.93, "X": -1.16}, "gap_at_Γ_eV": {"r²SCAN+rVV10": 3.66, "PBE0-D3(BJ)": 5.48}}, "before the top": {"distances_Å": {"M–X": 1.9, "M–Y": 3.01, "Y–H": 1.32, "X–H": 2.3}, "Bader_charges": {"M": 2.93, "X": -1.16, "Y": -0.39, "H": 0.38}, "Y's_neighbours_Å": "H 1.32, Ta 3.01", "gap_at_Γ_eV": {"r²SCAN+rVV10": 3.64, "PBE0-D3(BJ)": 5.45}}, "top": {"distances_Å": {"M–X": 1.98, "M–Y": 2.94, "Y–H": 1.53, "X–H": 1.19}, "Bader_charges": {"M": 2.92, "X": -1.22, "Y": -0.61, "H": 0.53}, "gap_at_Γ_eV": {"r²SCAN+rVV10": 3.52, "PBE0-D3(BJ)": 5.24}}, "products": {"distances_Å": {"M–X": 2.07, "M–Y": 2.4, "Y–H": 3.78, "X–H": 0.98}, "Bader_charges": {"M": 2.92, "X": -1.26, "Y": -0.63, "H": 0.65}, "Y's_neighbours_Å": "Ta 2.40", "gap_at_Γ_eV": {"r²SCAN+rVV10": 3.48, "PBE0-D3(BJ)": 5.21}}, "atoms_about_M_at_the_top_Å": "Ta(M) 0.00 0.00 0.00; O -0.17 1.21 -1.37; O 1.53 0.93 0.63; O 1.00 -1.60 -0.44; O(X) -1.26 0.52 1.44; O -1.67 -0.92 -0.82; H(H) -0.64 -0.10 2.24; Cl(Y) 0.48 -1.04 2.71; O -0.66 -3.22 1.08; Ta -2.78 1.40 2.35; O -3.65 1.87 0.63; O -1.79 3.24 2.00; O -1.67 0.99 3.99; O 2.45 -3.17 2.13; O 0.48 -0.42 5.56", "rates": {"25 °C": {"log10_prefactor_per_s": 13.4, "log10_rate_once_there_per_s": 9.3, "log10_rate_at_1_bar_per_s": 0.1, "its_range_over_the_methods": [-6.3, 0.1], "free_energy_of_reaction_eV": 0.61}, "400 °C": {"log10_prefactor_per_s": 12.9, "log10_rate_once_there_per_s": 11.1, "log10_rate_at_1_bar_per_s": 2.8, "its_range_over_the_methods": [-0.1, 2.8], "free_energy_of_reaction_eV": 1.21}, "900 °C": {"log10_prefactor_per_s": 12.8, "log10_rate_once_there_per_s": 11.7, "log10_rate_at_1_bar_per_s": 3.8, "its_range_over_the_methods": [2.2, 3.8], "free_energy_of_reaction_eV": 1.98}}}, "doubts": ["Some of these results are doubtful; see the notes after them."], "notes_on_the_results": {"doubts": ["The path's own end is only 0.03 eV under its top, so the way on to the products' lowest form may pass higher."]}}, {"cell": 3, "atoms_M_and_X": [92, 39], "chosen_for": "being typical", "outcome": "By DFT, the molecule splits at another bond first, so only these products are given, as DFT relaxed them from the potential's. M and X stay bonded in the products.", "over_the_free_gas_and_the_bare_film_eV": {"products": {"r²SCAN+rVV10": 1.0, "r²SCAN": 1.39, "rev-vdW-DF2": 1.16, "PBE0-D3(BJ)": 0.99}}, "r²SCAN+rVV10": {"zero-point_energies_to_add_eV": {"products": 0.16}, "bare_film": {"M's_neighbours_Å": "O 1.84, O 1.87, O 1.97, O 1.99, O 2.12, O 2.23", "X's_neighbours_Å": "Ta 1.87, Ta 1.99", "angles_at_X_from_M_degrees": [135], "distances_Å": {"M–X": 1.87}, "Bader_charges": {"M": 2.94, "X": -1.16}, "gap_at_Γ_eV": {"r²SCAN+rVV10": 3.66, "PBE0-D3(BJ)": 5.48}}, "products": {"distances_Å": {"M–X": 2.04, "M–Y": 2.63, "Y–H": 2.41, "X–H": 1.0}, "Bader_charges": {"M": 2.95, "X": -1.29, "Y": -0.63, "H": 0.67}, "Y's_neighbours_Å": "Ta 2.63, Ta 2.68, Ta 3.11", "other_bonds_changed": {"made": {"Ta–Cl(Y)": 1}}, "gap_at_Γ_eV": {"r²SCAN+rVV10": 3.39, "PBE0-D3(BJ)": 5.14}}, "atoms_about_M_in_the_products_Å": "Ta(M) 0.00 0.00 0.00; O -1.14 0.65 1.28; O 0.76 1.83 -0.15; O -0.45 -1.72 0.96; O(X) -1.22 0.69 -1.48; O 1.57 -0.11 -1.39; O 1.68 -0.65 1.17; H(H) -2.03 0.12 -1.64; Cl(Y) -0.66 -1.87 -1.73; O -3.07 -1.33 0.55; O 0.50 1.88 -2.93; Ta -1.40 2.31 -2.73; O -3.49 -0.34 -2.14; O 1.59 -3.01 -2.40; O -1.34 -3.95 -0.11; O -3.14 2.38 -1.62; Ta 0.47 -4.26 -1.25; O -1.62 -0.91 -4.30; Ta -4.46 0.92 -1.14; O -3.19 -3.10 -2.32; Ta -3.18 -1.76 -3.57; O -2.52 1.64 -4.17", "rates": {"25 °C": {"free_energy_of_reaction_eV": 1.62}, "400 °C": {"free_energy_of_reaction_eV": 2.25}, "900 °C": {"free_energy_of_reaction_eV": 3.06}}}}, {"cell": 3, "atoms_M_and_X": [97, 62], "chosen_for": "being typical", "outcome": "Once put beside the bond, the molecule falls apart with no barrier. It was let go from a structure that the potential had relaxed with the molecule held together, which is no minimum, and which r²SCAN+rVV10 at 400 eV puts about 2.5 eV over the free gas. M and X stay bonded in the products.", "over_the_free_gas_and_the_bare_film_eV": {"products": {"r²SCAN+rVV10": 1.22, "r²SCAN": 1.59, "rev-vdW-DF2": 1.49, "PBE0-D3(BJ)": 1.17}}, "r²SCAN+rVV10": {"zero-point_energies_to_add_eV": {"products": 0.15}, "bare_film": {"M's_neighbours_Å": "O 1.86, O 1.87, O 1.90, O 1.93, O 2.07", "X's_neighbours_Å": "Ta 1.88, Ta 1.93", "angles_at_X_from_M_degrees": [135], "distances_Å": {"M–X": 1.93}, "Bader_charges": {"M": 2.91, "X": -1.18}, "gap_at_Γ_eV": {"r²SCAN+rVV10": 3.66, "PBE0-D3(BJ)": 5.48}}, "products": {"distances_Å": {"M–X": 2.06, "M–Y": 2.57, "Y–H": 3.49, "X–H": 0.99}, "Bader_charges": {"M": 2.9, "X": -1.3, "Y": -0.66, "H": 0.67}, "Y's_neighbours_Å": "Ta 2.51, Ta 2.57", "other_bonds_changed": {"made": {"O–Ta": 2, "Ta–Cl(Y)": 1}, "parted": {"O–Ta": 2}}, "gap_at_Γ_eV": {"r²SCAN+rVV10": 3.54, "PBE0-D3(BJ)": 5.34}}, "atoms_about_M_in_the_products_Å": "Ta(M) 0.00 0.00 0.00; O 1.66 -0.63 -0.57; O -1.16 -1.28 -0.74; O -0.72 1.30 -1.15; O(X) -0.95 0.53 1.74; O 1.18 1.63 0.45; Cl(Y) 0.50 -1.87 1.69; H(H) -0.62 1.40 2.09; Ta 1.49 3.20 1.28; Ta -2.80 -0.02 2.54; O -3.58 0.79 1.03; O -2.68 -1.82 2.01; O -0.24 3.07 2.27; O 2.06 2.14 2.90; O -2.55 1.95 3.33; O 2.06 -1.41 3.97; O -0.49 -4.35 1.99; Ta 0.99 -2.97 3.89; O -0.98 -2.78 4.04; Ta -1.84 3.69 2.99", "rates": {"25 °C": {"free_energy_of_reaction_eV": 1.82}, "400 °C": {"free_energy_of_reaction_eV": 2.43}, "900 °C": {"free_energy_of_reaction_eV": 3.21}}}}], "run_times": ["r²SCAN+rVV10 relaxation of the film alone, in VASP, 3 runs (105 atoms): 464 to 549 s each on 16 vCPUs (AMD EPYC).", "a search for the reaction's paths with the learned potential PET-MAD and D3(BJ), 3 runs (107 atoms): 5,991 to 7,028 s each on 8 vCPUs (AMD EPYC, Intel Xeon).", "r²SCAN+rVV10 search for the saddle and its two sides, in VASP, with the learned potential PET-MAD choosing the steps, 6 runs (107 atoms): 1,327 to 12,885 s each on 16 vCPUs (AMD EPYC, Intel Xeon).", "r²SCAN+rVV10 relaxation of the products, in VASP, with the learned potential PET-MAD choosing the steps, 7 runs (107 atoms): 340 to 1,249 s each on 16 vCPUs (AMD EPYC).", "single points in r²SCAN+rVV10, then rev-vdW-DF2, then r²SCAN, then PBE0-D3(BJ), in VASP, 13 runs (2 to 107 atoms): 176 to 5,507 s each on 16 vCPUs (AMD EPYC, Intel Xeon).", "r²SCAN+rVV10 vibrations of the reacting atoms, by finite differences, in VASP, 16 runs (105 to 107 atoms): 922 to 2,488 s each on 16 vCPUs (AMD EPYC, Intel Xeon).", "r²SCAN+rVV10 single points with no spin, opposed spins and as a triplet, in VASP, 8 runs (107 atoms): 1,508 to 2,963 s each on 16 vCPUs (AMD EPYC, Intel Xeon).", "r²SCAN+rVV10 relaxation of the film once the gas is taken out, in VASP, with the learned potential PET-MAD choosing the steps, 6 runs (105 atoms): 375 to 2,047 s each on 16 vCPUs (AMD EPYC, Intel Xeon).", "r²SCAN+rVV10 relaxation and vibrations of the free gas, in VASP (2 atoms): 303 s on 16 vCPUs (Intel Xeon)."]}